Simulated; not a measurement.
{"formula": "K2AgGa3F12", "space_group": "R-3m", "property": "spin–orbit splittings at the band edges", "method": {"name": "r²SCAN with spin–orbit coupling", "program": "dft", "known_error": "In our tests on 11 semiconductors with no atom heavier than tellurium, r²SCAN's split-off energies were typically 5% under the measured ones (in Carrier and Wei, arXiv:cond-mat/0403409), while its gaps are usually too narrow, and its spin splittings have had only one test against measurement (Sakano et al., arXiv:1205.3005)."}, "notes": ["The bands, and so the gap, were made self-consistent with spin–orbit coupling, with no atom moved.", "The crystal has an inversion, which with time reversal keeps every level twofold, so no band's spins are split.", "The remaining notes are on the crystal's structure and ground state.", "r²SCAN puts Cu's and Ag's filled d levels too high, so such a compound's gap is typically 1 to 2 eV too narrow, and can close."], "values": {"r²SCAN_gap_without_the_coupling_eV": 3.47, "r²SCAN_gap_with_the_coupling_eV": 3.33, "valence_top_at": "Γ", "conduction_bottom_at": "Γ", "valence_spin_splitting_meV": 0, "valence_spin_splitting_coefficient_α_eV_Å": 0, "conduction_spin_splitting_meV": 0, "conduction_spin_splitting_coefficient_α_eV_Å": 0}, "structure": {"cell": {"a": 7.3, "c": 16.916}, "sites": [["K", "6c", 0, 0, 0.3798], ["Ag", "3a", 0, 0, 0], ["Ga", "9d", 0.5, 0, 0.5], ["F", "18h", 0.129, 0.871, 0.1553], ["F", "18h", 0.1504, 0.8496, 0.726]], "relaxed_in": "r²SCAN", "starting_structure": "a calculated one from the Alexandria database"}, "ground_state": {"method": "r²SCAN", "program": "dft", "energy_above_hull_meV_per_atom": 18, "magnetic_order": "none"}, "notes_on_the_results": {"notes": ["Without the coupling, neither edge is a threefold level that lies clear of the other bands, so no split-off energy is given."]}, "run_times": {"this_property": ["r²SCAN+SOC single point with band energies (18 atoms, 50 k-points, with a search for the band edges over many further k-points): 21 s on 16 vCPUs (Intel Xeon)."]}}